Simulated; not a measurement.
{"formula": "BaSrTi2N4", "space_group": "P4mm", "property": "electric field gradients and quadrupole couplings", "method": {"name": "r²SCAN", "program": "dft", "known_error": "In our tests on 74 crystals, 83 quadrupole couplings of various elements lay typically 10% from the measured ones, and within 25% four times in five, though small ones can be far off."}, "notes": ["The gradients are for atoms at rest. Vzz is the tensor's principal value of largest size. A coupling is the size of eQVzz/h, for the isotope's tabulated quadrupole moment Q (Stone, IAEA, INDC(NDS)-0833, 2021). A site's number counts its element's sites in the structure's order.", "The remaining notes are on the crystal's structure and ground state.", "The gap in r²SCAN is typically 20 to 30% too narrow, by our tests."], "values": {"sites": {"Ba": {"Vzz_1e21_V_per_m2": 10.8, "asymmetry": 0.0, "isotope": "137Ba", "quadrupole_coupling_size_MHz": 61.6, "highest_NQR_line_MHz": 30.8}, "Sr": {"Vzz_1e21_V_per_m2": 6.53, "asymmetry": 0.0, "isotope": "87Sr", "quadrupole_coupling_size_MHz": 48.2, "highest_NQR_line_MHz": 8.03}, "Ti1": {"Vzz_1e21_V_per_m2": 1.11, "asymmetry": 0.0, "isotope": "49Ti", "quadrupole_coupling_size_MHz": 6.64, "highest_NQR_line_MHz": 1.42}, "Ti2": {"Vzz_1e21_V_per_m2": 0.146, "asymmetry": 0.0, "isotope": "49Ti", "quadrupole_coupling_size_MHz": 0.869, "highest_NQR_line_MHz": 0.186}, "N1": {"Vzz_1e21_V_per_m2": -2.24, "asymmetry": 0.0, "Vzz_axis": "along c (towards a neighbouring Ti)", "isotope": "14N", "quadrupole_coupling_size_MHz": 1.11, "highest_NQR_line_MHz": 0.831}, "N2": {"Vzz_1e21_V_per_m2": -0.7, "asymmetry": 0.0, "Vzz_axis": "along c (towards a neighbouring Ti)", "isotope": "14N", "quadrupole_coupling_size_MHz": 0.346, "highest_NQR_line_MHz": 0.26}, "N3": {"Vzz_1e21_V_per_m2": 0.67, "asymmetry": 0.41, "Vzz_axis": "along c", "isotope": "14N", "quadrupole_coupling_size_MHz": 0.329, "highest_NQR_line_MHz": 0.28}}}, "structure": {"cell": {"a": 3.935, "c": 7.887}, "sites": [["Ba", "1a", 0, 0, 0], ["Sr", "1b", 0.5, 0.5, 0.3329], ["Ti", "1a", 0, 0, 0.5777], ["Ti", "1b", 0.5, 0.5, 0.743], ["N", "1a", 0, 0, 0.3464], ["N", "1b", 0.5, 0.5, 0.973], ["N", "2c", 0.5, 0, 0.6579]], "relaxed_in": "r²SCAN", "starting_structure": "a calculated one from the Open Quantum Materials Database"}, "ground_state": {"method": "r²SCAN", "program": "dft", "energy_above_hull_meV_per_atom": 14, "magnetic_order": "none"}, "notes_on_the_results": {"notes": ["By Löwdin's projections, N1's p orbital along the axis of Vzz holds 1.37 electrons, and the two across it 1.40 each on average; N2's p orbital along the axis of Vzz holds 1.36 electrons, and the two across it 1.39 each on average; N3's p orbital along the axis of Vzz holds 1.45 electrons, and the two across it 1.41 each on average. These counts move charge from anions to cations, so they compare only between sites with like neighbours, and to about 0.03 electron. In our tests an imbalance of under 0.2 electron followed the gradient poorly."]}, "run_times": {"this_property": ["r²SCAN single point with electric field gradients (8 atoms, 294 k-points): 11 s on 4 vCPUs (AMD EPYC).", "r²SCAN single point (8 atoms, 294 k-points): 9 s on 4 vCPUs (AMD EPYC).", "Together these used 80 vCPU-seconds."]}}